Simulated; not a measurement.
{"formula": "Cu2ZnSiS4", "space_group": "Pmn2_1", "property": "relaxed structure and ground state", "method": {"name": "vdW-DF3-opt2", "program": "VASP 6.6.1", "in_general": "The crystal is relaxed with density functional theory in VASP, a plane-wave PAW code, using vdW-DF3-opt2, a nonlocal van der Waals functional, with spin. DFT starts from a learned potential's guess (PET-MAD or PET-OMat) where that lies near the starting structure, and from the starting structure too where the guess goes far. A few collinear magnetic orders are tried wherever a moment survives, and the relaxation keeps the starting symmetry unless such an order lowers it. All this is at 0 K, for perfectly ordered crystals, without zero-point energy, spin–orbit coupling or a Hubbard U. VASP gives the energies, forces and stresses, and our own optimiser moves the atoms and the cell, with the stress corrected for the finite cutoff."}, "structure": {"cell": {"a": 7.325, "b": 6.415, "c": 6.134}, "sites": [["Cu", "4b", 0.2481, 0.1726, 0], ["Zn", "2a", 0, 0.3485, 0.4902], ["Si", "2a", 0, 0.6701, 0.9888], ["S", "2a", 0, 0.3539, 0.8727], ["S", "2a", 0, 0.6809, 0.3406], ["S", "4b", 0.2379, 0.8352, 0.8703]], "relaxed_in": "vdW-DF3-opt2", "starting_structure": "a measured one from the Crystallography Open Database", "before_relaxation": {"space_group": "Pmn2_1", "cell": {"a": 7.437, "b": 6.4, "c": 6.139}, "sites": [["Cu", "4b", 0.2474, 0.1743, 0], ["Zn", "2a", 0, 0.3475, 0.496], ["Si", "2a", 0, 0.6743, 0.9921], ["S", "2a", 0, 0.3611, 0.874], ["S", "2a", 0, 0.6784, 0.3411], ["S", "4b", 0.2373, 0.8276, 0.8783]]}}, "values": {"volume_Å3_per_atom": 18.02, "density_g_per_cm3": 4.02, "formation_energy_eV_per_atom": -0.603, "band_gap_eV": 1.29, "least_direct_gap_eV": 1.29, "magnetic_order": "none"}, "measured": ["Measured at an unlisted temperature: a = 7.437 Å, b = 6.400 Å and c = 6.139 Å (Rosmus and Aitken, Acta Crystallographica E, 2011; COD 2229829). The relaxed volume is 1.4% smaller. In the measured cell, the relaxed fractional coordinates put every atom within 0.06 Å of its measured place."], "notes_on_the_results": {"notes": ["Relaxed Cu₂ZnSiS₄: space group Pmn2_1, 16 atoms in the primitive cell, 18.02 Å³ per atom, 4.02 g/cm³", "Neighbours: Cu has 4 S (1 at 2.27, 2 at 2.29 and 1 at 2.31 Å) [CuS₄ tetrahedron, angles 105 to 114°]. Zn has 4 S (1 at 2.32, 1 at 2.35 and 2 at 2.37 Å) [ZnS₄ tetrahedron]. Si has 4 S (1 at 2.15 and 3 at 2.16 Å) [SiS₄ tetrahedron]. S1 has 1 Si at 2.15 Å, 2 Cu at 2.29 Å and 1 Zn at 2.35 Å. S2 has 1 Si at 2.16 Å, 2 Cu at 2.29 Å and 1 Zn at 2.32 Å. S3 has 1 Si at 2.16 Å, 2 Cu at 2.27 and 2.31 Å and 1 Zn at 2.37 Å. The shortest Cu–Zn distance is 3.58 Å, Cu–Cu 3.63 Å, Cu–Si 3.66 Å and Zn–Si 3.66 Å.", "Formation energy: −0.603 eV per atom, from fcc Cu (space group Fm-3m), hcp Zn (space group P6_3/mmc), Si (space group Fd-3m) and orthorhombic S₈ (space group Fddd).", "Magnetism: no moments survive from a start with parallel spins.", "Band gap (vdW-DF3-opt2): 1.29 eV, direct, at Γ."]}, "run_times": {"this_calculation": ["VASP, vdW-DF3-opt2 single point, 2 runs (16 atoms): 54 s (72 k-points) and 5.4 min (3×3×3 k-mesh, spin-polarised, light settings) on 32 vCPUs (AMD EPYC).", "The learned potential PET-OMat, finite-difference Hessian to precondition DFT's relaxation (16 atoms): 13 s on 4 vCPUs (AMD EPYC).", "VASP, vdW-DF3-opt2 relaxation (16 atoms, 3×3×3 k-mesh, 3 steps): 73 s on 32 vCPUs (AMD EPYC).", "VASP, vdW-DF3-opt2 single point with band energies (16 atoms, 36 k-points, bands at 76 k-points): 2.1 min on 32 vCPUs (AMD EPYC).", "Together these used 5.1 vCPU-hours."]}}